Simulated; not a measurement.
{"formula": "TiNiIn5", "space_group": "P4/mmm", "property": "magnetic ground state among collinear orders", "method": {"name": "r²SCAN", "program": "dft", "known_error": "On metals with no moment on V to Ni or in an f shell in our tests, it told rightly whether a magnet has a net moment or is an antiferromagnet in 4 of 7, gave moments to 7 of 18 that have no magnetic order, and made weak magnets' moments several times too large. Its competing phases and elements may have used any of our builds. Put on one zero, their energies agreed within 0.13 meV per atom in nine of ten, but about one magnetic run in fifty ended in another state."}, "notes": ["The moments are spins alone, and a site's is that within a sphere whose radius is about 0.4 of its atom's shortest bond."], "caution": "Some of these results are doubtful; see the notes after them.", "structure": {"cell": {"a": 4.509, "c": 7.055}, "sites": [["Ti", "1a", 0, 0, 0], ["Ni", "1b", 0, 0, 0.5], ["In", "1c", 0.5, 0.5, 0], ["In", "4i", 0, 0.5, 0.2926]], "relaxed_in": "r²SCAN", "starting_structure": "a calculated one from the Alexandria database"}, "values": {"magnetic_order": "antiferromagnetic", "kind_of_order_is_decided_in_this_method": true, "net_moment_μB_per_formula_unit": 0.0, "site_moments_μB": {"Ti": [1.1, -1.1], "Ni": [0.09, -0.09]}, "list_of_orders": [{"order": "the ground state's order (spins opposed in all of the Ti–Ti pairs at 4.51 Å and none at 7.05 Å)", "energy_meV_per_magnetic_atom": -27}, {"order": "spins opposed in all of the Ti–Ti pairs at 4.51 Å and all at 7.05 Å", "energy_meV_per_magnetic_atom": -21}, {"order": "spins opposed in none of the Ti–Ti pairs at 4.51 Å and all at 7.05 Å", "energy_meV_per_magnetic_atom": -13.7}, {"order": "parallel spins", "energy_meV_per_magnetic_atom": 0}]}, "ground_state": {"method": "r²SCAN", "program": "dft", "energy_above_hull_meV_per_atom": 92}, "notes_on_the_results": {"notes": ["By their coarse meshes of k-points, the list's energies can be several meV off.", "Spins are opposed in all of the Ti–Ti pairs at 4.51 Å and in none at 6.38 Å. The spins form alternating (110) layers, 3.2 Å apart. Only some starts reach its moments, and DFT often gives such a metal moments that the real one lacks, so this one's may not be real.", "This is the lowest state found from 13 collinear starts. The list's distances and energies, per Ti, are from rougher runs with fewer k-points, on one structure close to the final one. With the two compared states relaxed and with the full k-points, this state lies 65 meV per Ti below the state without moments. The list leaves out further states, from +3.0 up.", "Parallel spins lie much closer to this order in the list than the final runs imply. So the final difference may be too large for a coupling of the spins."]}}